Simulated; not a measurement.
{"formula": "Ag3Zn3Ga", "space_group": "P-1", "property": "electric field gradients and quadrupole couplings", "method": {"name": "r²SCAN", "program": "dft", "known_error": "In our tests on 74 crystals, 83 quadrupole couplings of various elements lay typically 10% from the measured ones, and within 25% four times in five, though small ones can be far off."}, "notes": ["The gradients are for atoms at rest. Vzz is the tensor's principal value of largest size. A coupling is the size of eQVzz/h, for the isotope's tabulated quadrupole moment Q (Stone, IAEA, INDC(NDS)-0833, 2021). A site's number counts its element's sites in the structure's order."], "caution": "Some of these results are doubtful; see the notes after them.", "values": {"sites": {"Ag1": {"Vzz_1e21_V_per_m2": -4.24, "asymmetry": 0.2}, "Ag2": {"Vzz_1e21_V_per_m2": 5.56, "asymmetry": 0.77}, "Ag3": {"Vzz_1e21_V_per_m2": -3.8, "asymmetry": 0.59}, "Zn1": {"Vzz_1e21_V_per_m2": -2.99, "asymmetry": 0.23, "isotope": "67Zn", "quadrupole_coupling_size_MHz": 8.82, "highest_NQR_line_MHz": 2.62}, "Zn2": {"Vzz_1e21_V_per_m2": 3.65, "asymmetry": 0.82, "isotope": "67Zn", "quadrupole_coupling_size_MHz": 10.8, "highest_NQR_line_MHz": 2.93}, "Zn3": {"Vzz_1e21_V_per_m2": -2.12, "asymmetry": 0.46, "isotope": "67Zn", "quadrupole_coupling_size_MHz": 6.25, "highest_NQR_line_MHz": 1.81}, "Ga": {"Vzz_1e21_V_per_m2": -4.75, "asymmetry": 0.97, "Vzz_axis": "at 13° to its shortest bond (to Zn)", "isotope": "69Ga", "quadrupole_coupling_size_MHz": 19.6, "highest_NQR_line_MHz": 11.2}}}, "structure": {"cell": {"a": 4.908, "b": 6.602, "c": 7.712, "alpha": 74.45, "beta": 78.13, "gamma": 72.4}, "sites": [["Ag", "2i", 0.2061, 0.4602, 0.1124], ["Ag", "2i", 0.2518, 0.7705, 0.7735], ["Ag", "2i", 0.2799, 0.0274, 0.3907], ["Zn", "2i", 0.028, 0.1977, 0.7083], ["Zn", "2i", 0.2278, 0.0463, 0.0289], ["Zn", "2i", 0.4444, 0.3248, 0.7959], ["Ga", "2i", 0.306, 0.4183, 0.4592]], "relaxed_in": "r²SCAN", "starting_structure": "a calculated one from the Alexandria database"}, "ground_state": {"method": "r²SCAN", "program": "dft", "energy_above_hull_meV_per_atom": 42, "magnetic_order": "none"}, "notes_on_the_results": {"notes": ["By Löwdin's projections, Ga's p orbital along the axis of Vzz holds 1.14 electrons, and the two across it 0.91 each on average. These counts move charge from anions to cations, so they compare only between sites with like neighbours, and to about 0.03 electron. In our tests such counts followed large changes of a gradient, but not always those of about 10%.", "At Ag1, Ag2, Ag3, Zn1, Zn2 and Zn3, a coarser mesh of k-points may change the gradient by up to a quarter, or by 0.04 × 10²¹ V/m² where it is small.", "Where the asymmetry is near 1, Vzz's sign and axis say little."]}, "run_times": {"this_property": ["r²SCAN single point with electric field gradients, 2 runs (14 atoms): 21 s (420 k-points) and 87 s (880 k-points) on 16 vCPUs.", "r²SCAN single point (14 atoms, 420 k-points): 40 s on 16 vCPUs (AMD EPYC).", "Together these used 39 vCPU-minutes."]}}